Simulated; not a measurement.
{"formula": "SrCrO(AsO4)", "space_group": "C2/c", "property": "magnetic ground state among collinear orders", "method": {"name": "r²SCAN+U (U = 1 eV on Cr)", "program": "dft", "known_error": "On oxides and halides with a U in our tests, it told rightly whether a magnet has a net moment or is an antiferromagnet in 158 of 184, missed measured ordered moments by 0.3 μB on average, and gave an order to 10 of 11 that really have none. Its competing phases and elements may have used any of our builds. Put on one zero, their energies agreed within 0.13 meV per atom in nine of ten, but about one magnetic run in fifty ended in another state."}, "notes": ["The moments are spins alone, and a site's is that within a sphere whose radius is about 0.4 of its atom's shortest bond.", "In our tests on oxides, the gap in r²SCAN with a U missed measured ones by 0.5 eV on average, and was about as often too wide as too narrow."], "caution": "Some of these results are doubtful; see the notes after them.", "values": {"magnetic_order": "antiferromagnetic", "kind_of_order_is_decided_in_this_method": true, "net_moment_μB_per_formula_unit": 0.0, "site_moments_μB": {"Cr": [2.28, -2.28]}, "list_of_orders": [{"order": "the ground state's order (spins opposed in all of the Cr–Cr pairs at 3.57 Å and all at 5.67 Å)", "energy_meV_per_magnetic_atom": -36}, {"order": "spins opposed in all of the Cr–Cr pairs at 3.57 Å and half at 5.67 Å", "energy_meV_per_magnetic_atom": -35}, {"order": "spins opposed in all of the Cr–Cr pairs at 3.57 Å and none at 5.67 Å", "energy_meV_per_magnetic_atom": -34}, {"order": "spins opposed in half of the Cr–Cr pairs at 3.57 Å and none at 5.67 Å", "energy_meV_per_magnetic_atom": -17.2}, {"order": "parallel spins", "energy_meV_per_magnetic_atom": 0}]}, "structure": {"cell": {"a": 6.819, "b": 9.055, "c": 7.138, "beta": 113.54}, "sites": [["Sr", "4e", 0, 0.3276, 0.25], ["Cr", "4a", 0, 0, 0], ["As", "4e", 0, 0.6875, 0.25], ["O", "4e", 0, 0.0666, 0.25], ["O", "8f", 0.1022, 0.2078, 0.6134], ["O", "8f", 0.1838, 0.425, 0.9219]], "relaxed_in": "r²SCAN+U (U = 1 eV on Cr)", "starting_structure": "a calculated one from the Alexandria database"}, "ground_state": {"method": "r²SCAN+U", "program": "dft", "energy_above_hull_meV_per_atom": 63}, "notes_on_the_results": {"notes": ["By their coarse meshes of k-points, the list's energies can be several meV off.", "Spins are opposed in all of the Cr–Cr pairs at 3.57 Å. The spins form alternating (1 0 −1) layers, 2.9 Å apart. The pairs that O bridges at over 140° are Cr–O–Cr at 3.57 Å (143°), all opposed.", "This is the lowest state found from ten collinear starts. The list's distances and energies, per Cr, are from rougher runs with fewer k-points, on the structure relaxed from parallel spins. With the two compared states relaxed and with the full k-points, this state lies 40 meV per Cr below parallel spins. The list leaves out further states, from −17.1 up."]}}